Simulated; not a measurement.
{"formula": "ZrRuGa", "space_group": "P-62m", "property": "electric field gradients and quadrupole couplings", "method": {"name": "r²SCAN", "program": "dft", "known_error": "In our tests on 74 crystals, 83 quadrupole couplings of various elements lay typically 10% from the measured ones, and within 25% four times in five, though small ones can be far off."}, "notes": ["The gradients are for atoms at rest. Vzz is the tensor's principal value of largest size. A coupling is the size of eQVzz/h, for the isotope's tabulated quadrupole moment Q (Stone, IAEA, INDC(NDS)-0833, 2021). A site's number counts its element's sites in the structure's order."], "caution": "Some of these results are doubtful; see the notes after them.", "structure": {"cell": {"a": 7.073, "c": 3.419}, "sites": [["Zr", "3f", 0.4036, 0, 0], ["Ru", "3g", 0.7427, 0, 0.5], ["Ga", "1a", 0, 0, 0], ["Ga", "2d", "1/3", "2/3", 0.5]], "relaxed_in": "r²SCAN", "starting_structure": "a guess, made by putting other elements into another crystal's structure, and relaxing or resizing it with learned potentials"}, "values": {"sites": {"Zr": {"Vzz_1e21_V_per_m2": 2.96, "asymmetry": 0.59, "isotope": "91Zr", "quadrupole_coupling_size_MHz": 12.6, "highest_NQR_line_MHz": 3.56}, "Ru": {"Vzz_1e21_V_per_m2": 8.05, "asymmetry": 0.0, "isotope": "101Ru", "quadrupole_coupling_size_MHz": 89.5, "highest_NQR_line_MHz": 26.9}, "Ga1": {"Vzz_1e21_V_per_m2": 0.18, "asymmetry": 0.0, "Vzz_axis": "along c", "isotope": "69Ga", "quadrupole_coupling_size_MHz": 0.731, "highest_NQR_line_MHz": 0.365}, "Ga2": {"Vzz_1e21_V_per_m2": 4.78, "asymmetry": 0.0, "Vzz_axis": "along c", "isotope": "69Ga", "quadrupole_coupling_size_MHz": 19.8, "highest_NQR_line_MHz": 9.89}}}, "ground_state": {"method": "r²SCAN", "program": "dft", "energy_above_hull_meV_per_atom": 0, "magnetic_order": "none"}, "notes_on_the_results": {"notes": ["By Löwdin's projections, Ga1's p orbital along the axis of Vzz holds 0.77 electrons, and the two across it 0.85 each on average; Ga2's p orbital along the axis of Vzz holds 0.79 electrons, and the two across it 0.90 each on average. These counts move charge from anions to cations, so they compare only between sites with like neighbours, and to about 0.03 electron. In our tests an imbalance of under 0.2 electron followed the gradient poorly.", "At Zr and Ru, a coarser mesh of k-points may change the gradient by up to a quarter, or by 0.04 × 10²¹ V/m² where it is small.", "The remaining notes are on the crystal's structure and ground state.", "Learned potentials relaxed some other structures of this formula and put them higher, and DFT didn't calculate them, so one may still be lower."]}, "run_times": {"this_property": ["r²SCAN single point with electric field gradients (9 atoms, 3,456 k-points): 22 s on 16 vCPUs (AMD EPYC).", "r²SCAN single point with electric field gradients (9 atoms, 1,539 k-points): 38 s on 4 vCPUs (AMD EPYC).", "r²SCAN single point (9 atoms, 735 k-points): 27 s on 4 vCPUs (AMD EPYC).", "Together these used 10 vCPU-minutes."]}}